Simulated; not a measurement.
{"title": "First ligand exchange, on hydroxylated wurtzite ZnO(0001), with 5.6 bridging OH per nm²: Hf(NEtMe)₄ binds at O–H and loses NEtMe as HNEtMe", "sort": "first ligand exchange", "process": "Steps of this sort occur in a precursor's half-cycle of atomic layer deposition. These molecules and this surface are one of many combinations that were calculated for comparison, and need not be a working process.", "equation": "O–H* + Hf(NEtMe)₄ → O–Hf(NEtMe)₃* + HNEtMe", "notation": "A star marks what is bound to the surface. NEtMe is ethylmethylamido.", "surface": "hydroxylated wurtzite ZnO(0001), with 5.6 bridging OH per nm²", "molecules": ["Hf(NEtMe)₄, tetrakis(ethylmethylamido)hafnium (TEMAH)", "HNEtMe, ethylmethylamine"], "series": [{"series": "on several surfaces: Hf(NEtMe)₄ binds at X–H and loses NEtMe as HNEtMe", "what_changes": "the surface", "here": "hydroxylated wurtzite ZnO(0001), with 5.6 bridging OH per nm²"}, {"series": "on hydroxylated wurtzite ZnO(0001), with 5.6 bridging OH per nm²: HfL₄ binds at O–H and loses L as HL", "what_changes": "the ligand L", "here": "NEtMe"}], "method": {"slab": "The slab was cut from the bulk crystal, with 4 bilayers, of which the lowest 2 are held. It has one OH for every two top Zn, at places that were sought with the learned potential PET-MAD and ranked in r²SCAN+rVV10. Its back has H on half of the O, which fills its bands. The cell has r²SCAN+rVV10's own lattice constants. The slab is undoped, so the field of the crystal's spontaneous polarisation isn't screened by carriers. For this record DFT relaxed all but the 54 held atoms of the slab's 114 (Zn₄₈H₁₂O₅₄), in a periodic cell of 11.17 by 11.17 Å at 120° (1.08 nm²) that is 30 Å high.", "dft": "Plane-wave PAW DFT in our DFT code, with a cutoff of 540 eV (around which the plane waves fade out), the Γ point alone, Gaussian smearing of 0.01 eV and a dipole correction. Each gas is one molecule in a box, at the same cutoff. Structures were converged on r²SCAN+rVV10's own forces, to 0.03 eV/Å unless a doubt says otherwise, by our optimiser, in which a learned potential only chooses the next point. Each energy is then a single point with a search for lower electronic states, magnetic ones included. The values in HSE06-D3(BJ), rev-vdW-DF2 and RPBE are such single points on r²SCAN+rVV10's structures, and not those methods' own minima or saddles. RPBE has no dispersion term, so can put a state that dispersion binds, as it does a large adsorbed molecule, far too high.", "search": "Paths were searched with the potential PET-MAD (PET-MAD-S 1.6, learned from r²SCAN without spin), with D3(BJ) added. From 16 choices of reacting atoms it relaxed 221 poses with the bonds half made, tried to climb from 32 of them to saddles, and drove the bonds from 20 other starts, and found 33 paths, repeats included. The choices were of these sorts: at an OH bonded to three Zn, with that group's own hydrogen; at an OH bonded to three Zn, with the proton of a neighbour, an OH bonded to three Zn; at an O atom bonded to four Zn, with the proton of a neighbour, an OH bonded to three Zn; at an OH bonded to three Zn, with that group's own hydrogen, from a start that also touches an O atom bonded to four Zn; at an OH bonded to three Zn, with that group's own hydrogen, from a start that also touches an OH bonded to three Zn. A second learned potential made 192 further searches for saddles and relaxed 200 poses of the adsorbed gas. The path that is given began as the second potential's proposal. 7 of the lowest paths were then tried in DFT. The record gives one that runs downhill from the gas if there is one, and otherwise the lowest, preferring those without side reactions. Each saddle has a negative curvature in DFT, and was followed down on both sides. A lower path, or another reaction altogether, may exist. Any barrier between the gas and the path's start wasn't searched for in DFT.", "zero_point_terms": "They are harmonic, from the vibrations of 16 atoms at and around the reacting bonds, with all the others held. Each is for r²SCAN+rVV10's own states, and needn't suit a method whose value is between others. None is given for a value whose free molecule isn't wholly among those atoms.", "warnings": "The optimiser's points go through the program's interface for dynamics, which can warn of a trajectory's energy whenever the search jumps to an unrelated structure. A real change of electronic state at a given structure shows against its single point, and is then listed as a doubt."}, "known_errors": ["This sort of step missed our check against measurements. Against 4 measured apparent activation energies, of silanes with silica's OH and of water with Al–CH₃, with zero-point terms added, r²SCAN+rVV10 was off by 0.27 eV on average (31% of their mean size), and too low in 2. On the same structures the error was 0.26 eV (30%) in HSE06-D3(BJ), 0.28 eV (33%) in rev-vdW-DF2, 0.48 eV (56%) in RPBE. Of 5 differences over 0.3 eV between those cases, r²SCAN+rVV10 had the right sign in 3, and was off by 0.45 eV (55%) on average. One reference was measured in supercritical CO₂, and one is our slope through two measured rates. No barrier of a metal precursor, or on a nitride, was checked. As a rough test of energies, one molecule's ligand exchanges in r²SCAN+rVV10 released this share of a whole cycle's measured heat, which includes the film's condensation: 72% for Al₂O₃.", "In 97 random steps of this kind, searched with one potential, a second search with twice the tries found a path more than 0.1 eV lower, or one with no barrier, in 16, where barriers averaged 0.9 eV. Three slower ones hadn't ended, and neither search can find a mechanism that wasn't among its routes.", "On our structures, mostly of non-metals, VASP's single points repeated 133 of r²SCAN+rVV10's barriers to 0.008 eV on average (1% of their mean size), and 159 reaction energies to 0.012 eV (1%). A finer k-mesh moved such values by under 0.01 eV on average (under 1%), and by 0.17 eV at most.", "Energies are electronic ones, extrapolated to no smearing, with no zero-point, thermal or entropy terms and no spin–orbit coupling. They hold for this slab and coverage, and the slab's size wasn't varied for this case."], "doubts": ["Some of these results are doubtful; see the notes after them."], "reacting_bonds": {"site_and_mechanism": "at an OH bonded to three Zn, with that group's own hydrogen, from a start that also touches an OH bonded to three Zn", "bonds_to_form": ["H109–N130", "Hf115–O103"], "bonds_to_break": ["O103–H109"], "pairs_that_the_search_drew_together": ["Hf115–O106"], "bonds_free_to_break_or_stay": ["Hf115–N130"]}, "outcome": "One saddle was found on the path. The path's largest rise is from the path's end to the products apart.", "values": [{"quantity": "barrier, with further reactions", "definition": "The energy of the saddle less that of the path's start. It isn't that of the equation as written, since other bonds have changed too (in the path's start, Zn92–N154 formed, and Hf115–N154 parted).", "eV": {"r²SCAN+rVV10": 0.18, "HSE06-D3(BJ)": 0.2, "rev-vdW-DF2": 0.2, "RPBE": 0.31}, "agreement": "The slab's 3 methods with dispersion span 0.02 eV, or 11% of r²SCAN+rVV10's value.", "zero_point_term_to_add_eV": {"r²SCAN+rVV10": -0.1}}, {"quantity": "saddle's energy from the gas", "definition": "The energy of the saddle less that of the reactants apart. It's negative where the saddle lies below the gas's level.", "eV": {"r²SCAN+rVV10": -2.75, "HSE06-D3(BJ)": -2.79, "rev-vdW-DF2": -2.23, "RPBE": 0.55}, "agreement": "The slab's 3 methods with dispersion agree on the sign, and span 0.56 eV, or 20% of r²SCAN+rVV10's value. RPBE, without dispersion, has the opposite sign to r²SCAN+rVV10."}, {"quantity": "reverse barrier", "definition": "The energy of the saddle less that of the path's end.", "eV": {"r²SCAN+rVV10": 0.65, "HSE06-D3(BJ)": 0.64, "rev-vdW-DF2": 0.65, "RPBE": 0.75}, "agreement": "The slab's 3 methods with dispersion span 0.01 eV, or 2% of r²SCAN+rVV10's value.", "zero_point_term_to_add_eV": {"r²SCAN+rVV10": -0.16}}, {"quantity": "largest rise", "definition": "Each method's own largest rise from one state to a later one, between the reactants and the products, among the states that it calculated. In r²SCAN+rVV10 it's from the path's end to the products apart.", "eV": {"r²SCAN+rVV10": 0.63, "HSE06-D3(BJ)": 0.54, "rev-vdW-DF2": 0.49, "RPBE": 0.55}, "agreement": "The slab's 3 methods with dispersion span 0.14 eV, or 22% of r²SCAN+rVV10's value."}, {"quantity": "reaction energy", "definition": "The energy of the products apart less that of the reactants apart. It's negative where the step releases energy. The surface after was relaxed from this path's end, and may not be in its lowest form.", "eV": {"r²SCAN+rVV10": -2.77, "HSE06-D3(BJ)": -2.89, "rev-vdW-DF2": -2.39, "RPBE": -0.75}, "agreement": "The slab's 3 methods with dispersion agree on the sign, and span 0.50 eV, or 18% of r²SCAN+rVV10's value. RPBE, without dispersion, has the same sign as r²SCAN+rVV10."}, {"quantity": "reaction energy before anything leaves", "definition": "The energy of the path's end less that of the reactants apart.", "eV": {"r²SCAN+rVV10": -3.41, "HSE06-D3(BJ)": -3.43, "rev-vdW-DF2": -2.88, "RPBE": -0.2}, "agreement": "The slab's 3 methods with dispersion agree on the sign, and span 0.55 eV, or 16% of r²SCAN+rVV10's value. RPBE, without dispersion, has the same sign as r²SCAN+rVV10."}, {"quantity": "desorption energy of what leaves", "definition": "The energy of the products apart less that of the path's end. It includes the surface's relaxation afterwards, and no barrier to it was searched for.", "eV": {"r²SCAN+rVV10": 0.63, "HSE06-D3(BJ)": 0.54, "rev-vdW-DF2": 0.49, "RPBE": -0.55}, "agreement": "The slab's 3 methods with dispersion agree on the sign, and span 0.14 eV, or 22% of r²SCAN+rVV10's value. RPBE, without dispersion, has the opposite sign to r²SCAN+rVV10."}], "rate_constants": {"about": "log₁₀ of rates in s⁻¹ over one saddle at one site, by harmonic transition-state theory. Each takes its method's energies, and r²SCAN+rVV10's quantum vibrations of the atoms that the zero-point terms cover, with those under 50 cm⁻¹ raised to that. The spread is that of the methods with dispersion. It isn't the whole error, since tunnelling, other paths, anharmonic motion and the other atoms' entropy are left out. None is given where a barrier is too low for the theory, or from a molecule that the method binds by under 3kT. They haven't been checked against measurements, and aren't rates of growth or etching.", "tables": [{"of": "Backwards from the path's end over the saddle. The molecule can desorb instead, so this doesn't rank gases by how readily they react.", "rates": [{"celsius": 100, "log10_per_second": {"r²SCAN+rVV10": 6.0, "HSE06-D3(BJ)": 6.1, "rev-vdW-DF2": 6.0, "RPBE": null}, "spread_in_decades": 0.1}, {"celsius": 200, "log10_per_second": {"r²SCAN+rVV10": 7.5, "HSE06-D3(BJ)": 7.6, "rev-vdW-DF2": 7.5, "RPBE": null}, "spread_in_decades": 0.1}, {"celsius": 300, "log10_per_second": {"r²SCAN+rVV10": 8.4, "HSE06-D3(BJ)": 8.5, "rev-vdW-DF2": 8.4, "RPBE": null}, "spread_in_decades": 0.1}, {"celsius": 400, "log10_per_second": {"r²SCAN+rVV10": 9.1, "HSE06-D3(BJ)": 9.2, "rev-vdW-DF2": 9.1, "RPBE": null}, "spread_in_decades": 0.1}]}]}, "notes": ["A separate search over sites and conformers found no product of this equation alone that lies more than 0.05 eV below this path's."], "states": {"about": "All of these are r²SCAN+rVV10's, unless a key names another method. An atom's number is its place in the cell, and a bonded neighbour is any atom within about 1.3 times the sum of the covalent radii, which at a saddle can be a mere contact. Energies count from the surface before the step, with any arriving gas far away. An imaginary wavenumber is from DFT's curvature along a direction that the optimiser's model gave, so its size is a lower limit. Stiff vibrations are the harmonic ones above 1300 cm⁻¹, of the atoms around the reacting bonds alone. A slab's gap and edges are those of the whole thin slab at its k-points, surface states and underside included, so they aren't the material's own. Where a molecule has no bound empty level, its LUMO is a state of its box. The dipole is the whole cell's, and is positive where its positive end is on top.", "in_order": [{"state": "the surface before the step", "is": "a minimum", "lengths_Å": {"O103–H109": 0.96}, "stiff_vibrations_per_cm": [3829, 3830], "bonded_neighbours_Å": {"O103": "H109 0.96, Zn97 2.09, Zn92 2.20, Zn95 2.20", "O106": "H112 0.96, Zn102 2.09, Zn92 2.20, Zn94 2.21", "H109": "O103 0.96"}, "bader_charges_e": {"O103": -1.25, "O106": -1.25, "H109": 0.54}, "gap_eV": {"r²SCAN+rVV10": 1.57, "HSE06-D3(BJ)": 2.86}, "band_edges_from_the_vacuum_eV": {"r²SCAN+rVV10": {"highest_filled": -4.23, "lowest_empty": -2.67}, "HSE06-D3(BJ)": {"highest_filled": -4.99, "lowest_empty": -2.13}}, "dipole_e_Å": 0.35}, {"state": "the arriving gas", "is": "a molecule of HfC₁₂H₃₂N₄", "lengths_Å": {"Hf115–N130": 2.03}, "bonded_neighbours_Å": {"Hf115": "N130 2.03, N118 2.04, N154 2.05, N142 2.05", "N130": "C129 1.45, C131 1.45, Hf115 2.03"}, "bader_charges_e": {"Hf115": 2.41, "N130": -1.27}, "homo_lumo_gap_eV": {"r²SCAN+rVV10": 4.32, "HSE06-D3(BJ)": 4.78}}, {"state": "the path's start", "is": "a minimum", "energy_eV": -2.93, "lengths_Å": {"H109–N130": 2.23, "Hf115–O103": 2.19, "O103–H109": 0.97, "Hf115–O106": 2.17, "Hf115–N130": 2.15}, "stiff_vibrations_per_cm": [3600, 3630], "bonded_neighbours_Å": {"O103": "H109 0.97, Zn97 1.95, Hf115 2.19", "O106": "H112 0.97, Zn102 1.96, Hf115 2.17", "H109": "O103 0.97", "Hf115": "N118 2.09, N142 2.11, N130 2.15, N154 2.50, O106 2.17, O103 2.19", "N130": "C131 1.45, C129 1.45, Hf115 2.15"}, "bader_charges_e": {"O103": -1.29, "O106": -1.3, "H109": 0.57, "Hf115": 2.6, "N130": -1.23, "sum over the atoms from the gas": 0.1}, "gap_eV": {"r²SCAN+rVV10": 0.24, "HSE06-D3(BJ)": 1.02}, "dipole_e_Å": -0.54, "other_bonds_since_the_reactants": "Zn92–N154 formed, and Zn91–O105, Zn92–O103, Zn92–O106, Zn94–O106, Zn95–O103 and Hf115–N154 parted"}, {"state": "the saddle", "is": "a saddle", "energy_eV": -2.75, "lengths_Å": {"H109–N130": 1.4, "Hf115–O103": 2.09, "O103–H109": 1.15, "Hf115–O106": 2.19, "Hf115–N130": 2.31}, "angles_deg": {"O103–H109–N130": 145, "Hf115–N130–H109": 68, "H109–O103–Hf115": 80, "N130–Hf115–O103": 67}, "imaginary_wavenumber_per_cm": 884, "stiff_vibrations_per_cm": [1350, 1689, 3642], "bonded_neighbours_Å": {"O103": "H109 1.15, Zn97 1.90, Hf115 2.09", "O106": "H112 0.97, Zn102 1.97, Hf115 2.19", "H109": "O103 1.15, Hf115 2.21", "Hf115": "O103 2.09, O106 2.19, N118 2.10, N142 2.10, N130 2.31, N154 2.37, H109 2.21", "N130": "C131 1.45, C129 1.46, Hf115 2.31"}, "bader_charges_e": {"O103": -1.31, "O106": -1.29, "H109": 0.56, "Hf115": 2.6, "N130": -1.22}, "gap_eV": {"r²SCAN+rVV10": 0.51, "HSE06-D3(BJ)": 1.46}, "dipole_e_Å": -0.5, "other_bonds_since_the_reactants": "Zn92–N154 formed, and Zn91–O105, Zn92–O103, Zn92–O106, Zn94–O106 and Zn95–O103 parted"}, {"state": "the path's end", "is": "a minimum", "energy_eV": -3.41, "lengths_Å": {"H109–N130": 1.02, "Hf115–O103": 1.94, "O103–H109": 2.16, "Hf115–O106": 2.19, "Hf115–N130": 2.47}, "stiff_vibrations_per_cm": [1483, 3387, 3675], "bonded_neighbours_Å": {"O103": "Zn97 1.87, Hf115 1.94", "O106": "H112 0.97, Zn102 1.96, Hf115 2.19", "H109": "N130 1.02", "Hf115": "O103 1.94, O106 2.19, N142 2.11, N118 2.17, N154 2.34, N130 2.47", "N130": "H109 1.02, C131 1.46, C129 1.48, Hf115 2.47"}, "bader_charges_e": {"O103": -1.29, "O106": -1.29, "H109": 0.39, "Hf115": 2.58, "N130": -1.11}, "gap_eV": {"r²SCAN+rVV10": 0.26, "HSE06-D3(BJ)": 1.24}, "dipole_e_Å": -0.42, "other_bonds_since_the_reactants": "Zn92–N154 formed, and Zn91–O105, Zn92–O103, Zn92–O106, Zn94–O106 and Zn95–O103 parted"}, {"state": "the surface after the step", "is": "a minimum", "lengths_Å": {"Hf115–O103": 1.87, "Hf115–O106": 2.14}, "stiff_vibrations_per_cm": [3504], "bonded_neighbours_Å": {"O103": "Hf115 1.87, Zn97 1.90", "O106": "H112 0.98, Zn102 1.96, Hf115 2.14", "Hf115": "O103 1.87, O106 2.14, N142 2.08, N118 2.10, N154 2.35"}, "bader_charges_e": {"O103": -1.26, "O106": -1.32, "Hf115": 2.51}, "gap_eV": {"r²SCAN+rVV10": 0.14, "HSE06-D3(BJ)": 0.97}, "band_edges_from_the_vacuum_eV": {"r²SCAN+rVV10": {"highest_filled": -4.13, "lowest_empty": -3.98}, "HSE06-D3(BJ)": {"highest_filled": -4.67, "lowest_empty": -3.71}}, "dipole_e_Å": -0.48, "other_bonds_since_the_reactants": "Zn92–N154 formed, and Zn91–O105, Zn92–O103, Zn92–O106, Zn94–O106 and Zn95–O103 parted"}, {"state": "the leaving gas", "is": "a molecule of C₃H₉N", "lengths_Å": {"H109–N130": 1.01}, "stiff_vibrations_per_cm": [1472, 3492], "bonded_neighbours_Å": {"H109": "N130 1.01", "N130": "H109 1.01, C131 1.45, C129 1.45"}, "bader_charges_e": {"H109": 0.33, "N130": -1.03}, "homo_lumo_gap_eV": {"r²SCAN+rVV10": 5.15, "HSE06-D3(BJ)": 5.6}}]}, "structures": {"about": "Positions in Å of the reacting groups and the atoms that hold them, with the vacuum along +z. The slab is periodic in its plane, so two bonded atoms may be printed a cell apart. The minima and saddles are r²SCAN+rVV10's.", "the path's start": "Zn92 0.83 8.04 15.68; Zn97 -1.94 9.57 15.36; Zn102 -1.95 6.50 15.41; O103 -1.92 9.31 17.29; O106 -1.54 6.43 17.33; H109 -2.84 9.30 17.62; H112 -1.27 5.51 17.49; Hf115 -1.20 7.94 18.85; C116 -1.70 4.02 19.96; C117 -0.49 4.96 20.02; N118 -0.82 6.37 20.17; C119 -1.26 6.63 21.54; H120 -2.31 4.08 20.86; H121 -2.34 4.27 19.11; H122 -1.37 2.98 19.85; H123 0.09 4.82 19.11; H124 0.16 4.64 20.85; H125 -1.57 7.67 21.65; H126 -2.11 6.01 21.84; H127 -0.45 6.45 22.27; C128 -4.92 9.88 19.97; C129 -3.78 8.97 20.45; N130 -3.26 8.08 19.43; C131 -4.09 6.89 19.33; H132 -5.77 9.29 19.60; H133 -4.56 10.54 19.18; H134 -5.30 10.51 20.79; H135 -2.98 9.60 20.83; H136 -4.15 8.38 21.31; H137 -4.00 6.25 20.23; H138 -3.81 6.29 18.46; H139 -5.16 7.14 19.24; C140 -0.15 9.96 22.49; C141 0.37 9.48 21.13; N142 -0.58 9.57 20.03; C143 -1.03 10.94 19.85; H144 -1.07 9.45 22.76; H145 -0.34 11.04 22.49; H146 0.59 9.76 23.26; H147 1.28 10.08 20.90; H148 0.70 8.44 21.22; H149 -1.57 11.03 18.90; H150 -0.19 11.65 19.83; H151 -1.70 11.28 20.65; C152 1.58 10.40 17.97; C153 1.99 8.95 18.17; N154 1.01 7.96 17.68; C155 1.60 6.66 18.00; H156 2.23 10.92 17.25; H157 1.63 10.97 18.90; H158 0.54 10.46 17.64; H159 2.16 8.77 19.24; H160 2.97 8.76 17.69; H161 1.71 6.52 19.09; H162 2.61 6.53 17.56; H163 0.97 5.84 17.63", "the saddle": "Zn92 0.84 8.04 15.66; Zn97 -1.95 9.59 15.44; Zn102 -1.95 6.52 15.40; O103 -1.85 9.45 17.34; O106 -1.47 6.54 17.31; H109 -2.77 9.23 17.98; H112 -1.26 5.62 17.52; Hf115 -1.01 8.14 18.74; C116 -2.13 4.38 19.91; C117 -0.83 5.19 20.06; N118 -1.00 6.63 20.19; C119 -1.51 6.95 21.51; H120 -2.79 4.51 20.78; H121 -2.68 4.69 19.02; H122 -1.90 3.31 19.83; H123 -0.20 4.97 19.20; H124 -0.28 4.80 20.94; H125 -1.66 8.03 21.61; H126 -2.48 6.48 21.73; H127 -0.81 6.64 22.31; C128 -4.85 10.40 19.83; C129 -3.68 9.49 20.21; N130 -3.24 8.60 19.14; C131 -4.13 7.46 19.02; H132 -5.75 9.83 19.60; H133 -4.58 11.01 18.97; H134 -5.11 11.07 20.66; H135 -2.84 10.11 20.51; H136 -3.96 8.90 21.10; H137 -4.10 6.82 19.91; H138 -3.85 6.85 18.16; H139 -5.18 7.77 18.88; C140 0.12 10.06 22.45; C141 0.59 9.50 21.11; N142 -0.34 9.68 20.00; C143 -0.67 11.08 19.82; H144 -0.88 9.70 22.71; H145 0.10 11.15 22.45; H146 0.81 9.75 23.24; H147 1.56 9.97 20.88; H148 0.78 8.43 21.22; H149 -1.26 11.21 18.91; H150 0.23 11.72 19.76; H151 -1.27 11.49 20.66; C152 1.86 10.36 17.95; C153 2.16 8.88 18.13; N154 1.10 7.96 17.67; C155 1.59 6.62 18.01; H156 2.52 10.84 17.21; H157 2.00 10.92 18.88; H158 0.82 10.50 17.66; H159 2.35 8.68 19.20; H160 3.11 8.62 17.62; H161 1.70 6.49 19.10; H162 2.58 6.42 17.57; H163 0.91 5.85 17.66", "the path's end": "Zn92 0.83 8.05 15.67; Zn97 -1.94 9.60 15.47; Zn102 -1.95 6.52 15.39; O103 -1.69 9.43 17.32; O106 -1.52 6.54 17.30; H109 -3.53 8.95 18.35; H112 -1.32 5.63 17.54; Hf115 -1.02 8.20 18.65; C116 -2.07 4.34 19.95; C117 -0.81 5.21 20.04; N118 -1.02 6.64 20.16; C119 -1.47 6.94 21.50; H120 -2.72 4.47 20.82; H121 -2.65 4.58 19.05; H122 -1.80 3.28 19.89; H123 -0.20 5.00 19.15; H124 -0.21 4.84 20.90; H125 -1.64 8.01 21.61; H126 -2.41 6.44 21.78; H127 -0.73 6.65 22.27; C128 -5.03 10.19 20.03; C129 -3.78 9.37 20.33; N130 -3.40 8.46 19.24; C131 -4.18 7.22 19.25; H132 -5.90 9.56 19.82; H133 -4.85 10.85 19.18; H134 -5.29 10.83 20.88; H135 -2.94 10.04 20.53; H136 -3.92 8.76 21.23; H137 -3.90 6.64 20.13; H138 -3.94 6.64 18.36; H139 -5.26 7.42 19.28; C140 -0.02 10.11 22.45; C141 0.48 9.55 21.11; N142 -0.42 9.72 19.98; C143 -0.77 11.12 19.80; H144 -1.01 9.73 22.70; H145 -0.07 11.20 22.44; H146 0.67 9.82 23.25; H147 1.45 10.05 20.90; H148 0.69 8.49 21.22; H149 -1.33 11.23 18.86; H150 0.12 11.77 19.75; H151 -1.39 11.52 20.61; C152 1.83 10.36 17.97; C153 2.14 8.88 18.16; N154 1.10 7.95 17.69; C155 1.60 6.61 18.03; H156 2.50 10.83 17.24; H157 1.94 10.92 18.90; H158 0.79 10.49 17.65; H159 2.31 8.69 19.23; H160 3.10 8.63 17.67; H161 1.69 6.48 19.12; H162 2.59 6.42 17.59; H163 0.92 5.84 17.66"}, "notes_on_the_results": {"doubts": ["By the path's start, Zn92–N154 formed, and Hf115–N154 parted too. The equation doesn't show that, and the energies include it.", "In the saddle the molecule comes within 2.8 Å of its periodic image, so the values are those of a crowded layer."]}, "run_times": ["search for the step's paths with the learned potential PET-MAD and D3(BJ) (163 atoms): 7,841 s on 16 vCPUs (AMD EPYC).", "first guesses at the step's saddles with the learned potential PET-MAD and D3(BJ) (163 atoms): 1,477 s on 16 vCPUs (AMD EPYC).", "searches for saddles and their ends with a learned potential, and not DFT, 3 runs (163 atoms): 14 to 384 s each on one shared H100.", "turning groups about their bonds, with no energies: 3 s on 4 vCPUs (AMD EPYC).", "relaxations with a learned potential, and not DFT, 2 runs (150 to 163 atoms): 48 to 70 s each on one shared H100.", "checks of the proposed structures with the learned potential PET-MAD and D3(BJ), 2 runs (163 atoms): 108 to 706 s each on 8 vCPUs (AMD EPYC).", "r²SCAN+rVV10 relaxation in our DFT code, with the learned potential PET-MAD choosing the steps, 11 runs (114 to 163 atoms): 48 to 164 s each on 16 vCPUs (AMD EPYC, Intel Xeon).", "r²SCAN+rVV10 single point in our DFT code, with a search for lower electronic states, 14 runs (114 to 163 atoms): 77 to 465 s each on 16 vCPUs (AMD EPYC, Intel Xeon).", "r²SCAN+rVV10 relaxation of a molecule in our DFT code, with the learned potential PET-MAD choosing the steps (49 atoms): 60 s on 16 vCPUs (AMD EPYC).", "r²SCAN+rVV10 single point of a molecule in our DFT code, with a search for lower electronic states (49 atoms): 68 s on 16 vCPUs (AMD EPYC).", "r²SCAN+rVV10 search for saddles and their ends in our DFT code, with the learned potential PET-MAD choosing the steps (163 atoms): 1,982 s on 16 vCPUs (AMD EPYC).", "search for the lowest product with the learned potential PET-MAD and D3(BJ) (163 atoms): 1,030 s on 16 vCPUs (AMD EPYC).", "r²SCAN+rVV10 relaxation of a molecule in our DFT code, with the learned potential PET-MAD choosing the steps, 2 runs (13 atoms): 27 to 34 s each on 8 vCPUs (AMD EPYC, Intel Xeon).", "r²SCAN+rVV10 single point of a molecule in our DFT code, with a search for lower electronic states, 2 runs (13 atoms): 31 to 52 s each on 8 vCPUs (AMD EPYC, Intel Xeon).", "rev-vdW-DF2 single point of a molecule in our DFT code, with a search for lower electronic states (49 atoms): 34 s on 16 vCPUs (AMD EPYC).", "RPBE single point of a molecule in our DFT code, with a search for lower electronic states (49 atoms): 22 s on 16 vCPUs (AMD EPYC).", "HSE06-D3(BJ) single point of a molecule in our DFT code, with a search for lower electronic states (49 atoms): 12 s on one H200.", "rev-vdW-DF2 single point of a molecule in our DFT code, with a search for lower electronic states (13 atoms): 39 s on 8 vCPUs (AMD EPYC).", "RPBE single point of a molecule in our DFT code, with a search for lower electronic states (13 atoms): 20 s on 8 vCPUs (AMD EPYC).", "HSE06-D3(BJ) single point of a molecule in our DFT code, with a search for lower electronic states (13 atoms): 33 s on 8 vCPUs (AMD EPYC).", "rev-vdW-DF2 single point in our DFT code, with a search for lower electronic states (114 atoms): 60 s on 16 vCPUs (AMD EPYC).", "RPBE single point in our DFT code, with a search for lower electronic states (114 atoms): 37 s on 16 vCPUs (AMD EPYC).", "HSE06-D3(BJ) single point in our DFT code, with a search for lower electronic states (114 atoms): 17 s on one H200.", "rev-vdW-DF2 single points on 4 structures in our DFT code, with a search for lower electronic states (163 atoms): 384 s on 16 vCPUs (AMD EPYC).", "RPBE single points on 4 structures in our DFT code, with a search for lower electronic states (163 atoms): 349 s on 16 vCPUs (AMD EPYC).", "HSE06-D3(BJ) single points on 4 structures in our DFT code, with a search for lower electronic states (163 atoms): 63 s on one H200.", "r²SCAN+rVV10 force constants by finite differences in our DFT code, 6 runs (49 to 163 atoms): 415 to 1,099 s each on 16 vCPUs (AMD EPYC, Intel Xeon).", "r²SCAN+rVV10 force constants by finite differences in our DFT code (13 atoms): 122 s on 8 vCPUs (Intel Xeon)."]}